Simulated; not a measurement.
{"formula": "Tl2CrTi2S6", "space_group": "P-1", "property": "refractive index and optical absorption", "method": {"name": "r²SCAN by independent particles, moved to HSE06's gap, without excitons, local fields, phonons or spin–orbit coupling", "program": "dft", "known_error": "We have no test on magnets, and in our tests on 54 other crystals with direct gaps over 1.2 eV, it missed the refractive index measured below the gap by 3% on average."}, "notes": ["HSE06 can open a false gap in a magnetic chalcogenide, pnictide or intermetallic compound of V, Cr, Fe, Co or Ni that is really a metal, or make a real gap far too wide: in one of our tests three times the measured one.", "The onsets share the error of HSE06's gap. In our tests on 44 magnetic insulators of 3d metals, HSE06 missed the measured gap, mostly an edge of absorption, by 0.7 eV on average, and was usually too wide.", "The remaining notes are on the crystal's structure and ground state.", "r²SCAN can choose the wrong magnetic order, or give one to a crystal that really has none."], "caution": "Some of these results are doubtful; see the notes after them.", "structure": {"cell": {"a": 6.058, "b": 6.107, "c": 7.883, "alpha": 74.1, "beta": 82.84, "gamma": 60.44}, "sites": [["Tl", "2i", 0.3319, 0.8276, 0.4954], ["Cr", "1a", 0, 0, 0], ["Ti", "2i", 0.3478, 0.308, 0.0002], ["S", "2i", 0.0019, 0.2678, 0.1764], ["S", "2i", 0.3198, 0.0705, 0.8104], ["S", "2i", 0.3314, 0.6058, 0.1759]], "relaxed_in": "r²SCAN", "starting_structure": "a calculated one from the Alexandria database"}, "values": {"refractive_index_at_long_wavelengths": 3.08, "electronic_permittivity": 9.49, "refractive_index_at_589_nm": 2.87, "refractive_index_at_589_nm_by_polarisation": {"at 33° from b": 1.91, "at 22° from c": 3.21, "at 27° from a": 3.49}, "birefringence_at_long_wavelengths": 0.335, "birefringence_at_589_nm": 1.58, "abbe_number": null, "onset_of_direct_absorption_at_1_per_μm_eV": 1.16, "onset_above_band_gap_eV": 0.05, "onset_of_direct_absorption_at_10_per_μm_eV": 1.72, "direct_absorption_at_589_nm_per_μm": 8.4, "efficiency_of_an_ideal_solar_cell_0.5_μm_thick_by_direct_absorption_percent": 30.3}, "ground_state": {"method": "r²SCAN", "program": "dft", "energy_above_hull_meV_per_atom": 17, "magnetic_order": "antiferromagnetic", "kind_of_order_is_decided_in_this_method": false}, "notes_on_the_results": {"notes": ["Every transition is moved up by 0.88 eV, which makes the least direct gap 1.12 eV, as in HSE06. That is also its band gap, to within 0.02 eV.", "The transition across r²SCAN's least direct gap is weak: its Kane energy 2|p|²/m is 0.03 eV, as a mean over polarisations. The first transition at that point whose mean Kane energy is 1 eV or more lies 2.26 eV higher.", "Some polarisation reaches 1 per μm at 1.12 eV, and at 1.41 eV all of them do, a spread of 0.29 eV. The first polarisation lies at 26° from c and the last at 43° from a, 87° apart.", "Up to 8 eV, the mean ε₂, smoothed by 0.1 eV, has peaks of 6.1 at 1.8 eV, 7.2 at 2.7 eV and 11 at 5.1 eV.", "Light of 589 nm lies above the direct gap, so the index there is the real part of a complex one, which we haven't tested and which can change fast with the wavelength. The mean index rises by 0.5092 from 656 to 486 nm, for an Abbe number of 3.7, which doesn't count, since the crystal absorbs at or near those wavelengths.", "The mean indices, the absorption, its onsets and the efficiency are from n and k averaged over the three principal polarisations, whose permittivities are the eigenvalues of the complex tensor. The electronic permittivity is the mean of those eigenvalues in the static limit, and so needn't be the mean index squared. At 589 nm the three polarisations have indices of 1.92, 3.21 and 3.49, and coefficients 4πk/λ of 20, 3.2 and 1.7 per μm. The onsets that are given for single polarisations are for linear ones, which needn't be these. Where the polarisations differ much, a real film or powder can be far from their mean, depending on its grains' size and orientation.", "Sunlight (AM1.5G) offers 44.0 mA/cm² above the band gap of 1.11 eV, of which a film 500 nm thick on a mirror, with no reflection at its front, absorbs 40.4. With only the radiative loss of a perfect absorber with that gap, a film's efficiency would be 30.3%. That is as uncertain as the absorption near the edge.", "The shift exceeds the gap that it corrects, so the strength of the absorption near the edge is uncertain. Where that absorption is strong, the index is uncertain too, even at long wavelengths. In a magnet one shift for all transitions is crude, and those within an ion's own shell, which colour many such crystals, are missing. If p, d or f levels of Tl form a band edge, spin–orbit coupling mixes them, which can brighten a weak or forbidden transition, though not one that parity forbids, and can shrink the spread between polarisations.", "The remaining notes are on the crystal's structure and ground state.", "The crystal's relaxation began in space group C2/m with 11 atoms in the primitive cell, and didn't keep that symmetry.", "The magnetic order is undecided, since the orders that were compared may have ended in different structures or states.", "Against the structure on which the magnetic orders were first compared, the lowest one's relaxation strains the crystal by up to 1.5% and shifts atoms by up to 0.12 Å.", "Calculated moments can open a gap as narrow as this crystal's in one that is really a metal, as r²SCAN's do in TaSe₂, though a real gap may also be wider."]}, "run_times": {"this_property": ["HSE06 single point with band energies (22 atoms, 18 k-points, bands at 8 k-points, spin-polarised): 49 s on 16 vCPUs (AMD EPYC).", "r²SCAN single point with independent-particle optics (22 atoms, 256 k-points, 222 bands, k·p interpolation between the k-points, spin-polarised): 4.8 min on 16 vCPUs (Intel Xeon).", "r²SCAN single point with independent-particle optics (22 atoms, 256 k-points, 1 k-point for the optics, 58 empty bands, spin-polarised): 6.0 min on 16 vCPUs (Intel Xeon).", "Together these used 3.1 vCPU-hours."]}}